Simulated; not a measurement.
{"material": "amorphous Ba₀.₆Ti₀.₄O₁.₄ on 4H-SiC", "family": "amorphous insulators on GaN and silicon carbide", "design": {"channel": "4H-SiC", "host": "Ba", "guest": "Ti", "share": 0.4, "nitrogen": 0}, "what": "one periodic stack of amorphous Ba₀.₆Ti₀.₄O₁.₄ and 4H-SiC(0001), with two interfaces", "formula": "Ba22Ti15C120H24O64Si120", "method": "Quenched from the melt with the learned potential PET-MAD, and partly relaxed in r²SCAN with the channel's inner planes held. The barriers use this stack's line-up, HSE06 edges for the channel, and dielectric-dependent PBE0 edges for the vibrating glass. The channel is two mirrored halves, whose backs are capped with hydrogen and face each other across a gap.", "check_against_measurements": {"summary": "Barriers for holes were compared with 18 photoemission values from three groups, mostly of simple oxides on GaN. A change of insulator within one group's values was 0.63 eV off, against 1.03 eV for predicting no change, but among the metal oxides alone it was hardly better than predicting no change. Barriers for electrons failed the same check (1.6 eV off, no better than no change), and oxynitrides, the interface's own dipole and the other properties are unchecked.", "properties": {"barrier for holes": {"bar": "missed, with an error in a change of 0.63 eV, where 0.5 was allowed and predicting no change gives 1.03", "least_change_taken_as_resolved": "0.65 eV"}}, "failed": {"barrier for electrons": "an error in a change of 1.63 eV, against a bar of 0.50 and 1.60 for predicting no change"}}, "known_limit": "Against 12 measured cases on GaN and SiC, ten of this method's conduction edges were within about 0.8 eV, as often high as low. MgO's was about 3 eV too low, and that of an oxide of Al and Ti 1.5 eV too high. So a change in the barrier for electrons between insulators was no better than predicting none.", "caveats": ["By our own rule, a cell is partly crystallised if its cations' strongest Bragg peak is over half a perfect crystal's. Glassy ones have 0.15 to 0.4 of it, and some lie between.", "The hybrid's gaps of these glasses can miss those of real films by about 2 eV either way. Silica's is 9.9 eV against a measured 8.9 (Afanas'ev and Stesmans, 2000), and MgO's barriers on GaN are 2.3 eV for holes and 0.1 for electrons, against a measured 1.2 and 2.8 (Supardan and colleagues, 2019)."], "quench_ps": 13.8, "partly_crystallised": false, "strongest_bragg_peak_of_the_cations": 0.234, "barriers_ev": {"electrons": 0.596, "holes": 1.886}, "r2scan_gap_at_one_k_point_ev": 1.668, "largest_force_left_ev_angstrom": 0.122, "structure_from_learned_potential": {"lattice_angstrom": [[9.228, 5.328, 0.0], [-9.228, 5.328, 0.0], [0.0, 0.0, 48.847]], "sites_fractional": [["Si", 0.9984, 0.5002, 0.5604], ["Si", 0.1694, 0.8348, 0.5606], ["Si", 0.001, 0.0011, 0.5621], ["Si", 0.162, 0.3373, 0.5625], ["Si", 0.3343, 0.6664, 0.5612], ["Si", 0.3394, 0.1677, 0.5612], ["Si", 0.4947, 0.4958, 0.5625], ["Si", 0.669, 0.8373, 0.5615], ["Si", 0.4999, 0.0036, 0.5613], ["Si", 0.6721, 0.3368, 0.5588], ["Si", 0.8333, 0.6678, 0.5621], ["Si", 0.8327, 0.1678, 0.5598], ["C", 0.1673, 0.6667, 0.5485], ["C", 0.3338, 0.0012, 0.5476], ["C", 0.1697, 0.1698, 0.5505], ["C", 0.3307, 0.4992, 0.5485], ["C", 0.5005, 0.8356, 0.5491], ["C", 0.5018, 0.3338, 0.548], ["C", 0.6644, 0.6667, 0.5494], ["C", 0.8359, 0.002, 0.548], ["C", 0.6669, 0.1666, 0.5474], ["C", 0.8356, 0.5042, 0.5475], ["C", 0.0013, 0.8353, 0.5489], ["C", 0.998, 0.3339, 0.5475], ["Si", 0.1667, 0.6665, 0.5096], ["Si", 0.3334, 0.0004, 0.5093], ["Si", 0.1673, 0.1673, 0.5104], ["Si", 0.3327, 0.4997, 0.5099], ["Si", 0.5001, 0.8336, 0.5099], ["Si", 0.5, 0.3334, 0.5095], ["Si", 0.666, 0.6665, 0.5103], ["Si", 0.8339, 0.0001, 0.5095], ["Si", 0.6666, 0.1663, 0.5091], ["Si", 0.8338, 0.501, 0.5092], ["Si", 1.0, 0.8338, 0.5099], ["Si", 0.9998, 0.3335, 0.5093], ["C", 0.1667, 0.5, 0.4967], ["C", 0.3333, 0.8333, 0.4967], ["C", 0.1667, 1.0, 0.4967], ["C", 0.3333, 0.3333, 0.4967], ["C", 0.5, 0.6667, 0.4967], ["C", 0.5, 0.1667, 0.4967], ["C", 0.6667, 0.5, 0.4967], ["C", 0.8333, 0.8333, 0.4967], ["C", 0.6667, 1.0, 0.4967], ["C", 0.8333, 0.3333, 0.4967], ["C", 0.0, 0.6667, 0.4967], ["C", 0.0, 0.1667, 0.4967], ["Si", 0.1667, 0.5, 0.4579], ["Si", 0.3333, 0.8333, 0.4579], ["Si", 0.1667, 1.0, 0.4579], ["Si", 0.3333, 0.3333, 0.4579], ["Si", 0.5, 0.6667, 0.4579], ["Si", 0.5, 0.1667, 0.4579], ["Si", 0.6667, 0.5, 0.4579], ["Si", 0.8333, 0.8333, 0.4579], ["Si", 0.6667, 1.0, 0.4579], ["Si", 0.8333, 0.3333, 0.4579], ["Si", 0.0, 0.6667, 0.4579], ["Si", 0.0, 0.1667, 0.4579], ["C", 0.1667, 0.6667, 0.445], ["C", 0.3333, 0.0, 0.445], ["C", 0.1667, 0.1667, 0.445], ["C", 0.3333, 0.5, 0.445], ["C", 0.5, 0.8333, 0.445], ["C", 0.5, 0.3333, 0.445], ["C", 0.6667, 0.6667, 0.445], ["C", 0.8333, 0.0, 0.445], ["C", 0.6667, 0.1667, 0.445], ["C", 0.8333, 0.5, 0.445], ["C", 0.0, 0.8333, 0.445], ["C", 0.0, 0.3333, 0.445], ["Si", 0.1667, 0.6667, 0.4064], ["Si", 0.3333, 0.0, 0.4064], ["Si", 0.1667, 0.1667, 0.4064], ["Si", 0.3333, 0.5, 0.4064], ["Si", 0.5, 0.8333, 0.4064], ["Si", 0.5, 0.3333, 0.4064], ["Si", 0.6667, 0.6667, 0.4064], ["Si", 0.8333, 0.0, 0.4064], ["Si", 0.6667, 0.1667, 0.4064], ["Si", 0.8333, 0.5, 0.4064], ["Si", 0.0, 0.8333, 0.4064], ["Si", 0.0, 0.3333, 0.4064], ["C", 1.0, 0.5, 0.3936], ["C", 0.1667, 0.8333, 0.3936], ["C", 0.0, 0.0, 0.3936], ["C", 0.1667, 0.3333, 0.3936], ["C", 0.3333, 0.6667, 0.3936], ["C", 0.3333, 0.1667, 0.3936], ["C", 0.5, 0.5, 0.3936], ["C", 0.6667, 0.8333, 0.3936], ["C", 0.5, 1.0, 0.3936], ["C", 0.6667, 0.3333, 0.3936], ["C", 0.8333, 0.6667, 0.3936], ["C", 0.8333, 0.1667, 0.3936], ["Si", 1.0, 0.5, 0.3548], ["Si", 0.1667, 0.8333, 0.3548], ["Si", 0.0, 0.0, 0.3548], ["Si", 0.1667, 0.3333, 0.3548], ["Si", 0.3333, 0.6667, 0.3548], ["Si", 0.3333, 0.1667, 0.3548], ["Si", 0.5, 0.5, 0.3548], ["Si", 0.6667, 0.8333, 0.3548], ["Si", 0.5, 1.0, 0.3548], ["Si", 0.6667, 0.3333, 0.3548], ["Si", 0.8333, 0.6667, 0.3548], ["Si", 0.8333, 0.1667, 0.3548], ["C", 0.1667, 0.6667, 0.3419], ["C", 0.3333, 0.0, 0.3419], ["C", 0.1667, 0.1667, 0.3419], ["C", 0.3333, 0.5, 0.3419], ["C", 0.5, 0.8333, 0.3419], ["C", 0.5, 0.3333, 0.3419], ["C", 0.6667, 0.6667, 0.3419], ["C", 0.8333, 0.0, 0.3419], ["C", 0.6667, 0.1667, 0.3419], ["C", 0.8333, 0.5, 0.3419], ["C", 0.0, 0.8333, 0.3419], ["C", 0.0, 0.3333, 0.3419], ["H", 0.1667, 0.6667, 0.32], ["H", 0.3333, 0.0, 0.32], ["H", 0.1667, 0.1667, 0.32], ["H", 0.3333, 0.5, 0.32], ["H", 0.5, 0.8333, 0.32], ["H", 0.5, 0.3333, 0.32], ["H", 0.6667, 0.6667, 0.32], ["H", 0.8333, 0.0, 0.32], ["H", 0.6667, 0.1667, 0.32], ["H", 0.8333, 0.5, 0.32], ["H", 0.0, 0.8333, 0.32], ["H", 0.0, 0.3333, 0.32], ["Si", 0.9969, 0.505, 0.998], ["Si", 0.1614, 0.8353, 0.9999], ["Si", 0.9976, 0.0014, 0.0012], ["Si", 0.1724, 0.3375, 0.9995], ["Si", 0.3319, 0.6683, 0.9974], ["Si", 0.3331, 0.1662, 0.0087], ["Si", 0.503, 0.504, 0.9986], ["Si", 0.6692, 0.8376, 0.9999], ["Si", 0.5029, 0.0018, 0.9988], ["Si", 0.6652, 0.3283, 0.9978], ["Si", 0.835, 0.6703, 0.9996], ["Si", 0.8343, 0.1682, 0.999], ["C", 0.166, 0.6699, 0.0118], ["C", 0.3339, 0.9988, 0.0128], ["C", 0.1658, 0.1668, 0.0136], ["C", 0.3367, 0.5044, 0.0122], ["C", 0.499, 0.8343, 0.0119], ["C", 0.5013, 0.3345, 0.0122], ["C", 0.6679, 0.669, 0.0125], ["C", 0.8347, 0.0041, 0.0134], ["C", 0.6675, 0.167, 0.0124], ["C", 0.8278, 0.4987, 0.0119], ["C", 0.9987, 0.836, 0.0137], ["C", 0.0017, 0.3365, 0.0114], ["Si", 0.1664, 0.6667, 0.0507], ["Si", 0.3336, 0.9984, 0.0523], ["Si", 0.1656, 0.1668, 0.0527], ["Si", 0.3341, 0.502, 0.0509], ["Si", 0.4997, 0.8332, 0.0508], ["Si", 0.5016, 0.3348, 0.052], ["Si", 0.6667, 0.6672, 0.0511], ["Si", 0.8331, 0.0006, 0.0517], ["Si", 0.6676, 0.1669, 0.0511], ["Si", 0.8323, 0.4994, 0.0508], ["Si", 0.9991, 0.833, 0.0519], ["Si", 0.0002, 0.3345, 0.0506], ["C", 0.1667, 0.5, 0.0643], ["C", 0.3333, 0.8333, 0.0643], ["C", 0.1667, 1.0, 0.0643], ["C", 0.3333, 0.3333, 0.0643], ["C", 0.5, 0.6667, 0.0643], ["C", 0.5, 0.1667, 0.0643], ["C", 0.6667, 0.5, 0.0643], ["C", 0.8333, 0.8333, 0.0643], ["C", 0.6667, 1.0, 0.0643], ["C", 0.8333, 0.3333, 0.0643], ["C", 0.0, 0.6667, 0.0643], ["C", 0.0, 0.1667, 0.0643], ["Si", 0.1667, 0.5, 0.1031], ["Si", 0.3333, 0.8333, 0.1031], ["Si", 0.1667, 1.0, 0.1031], ["Si", 0.3333, 0.3333, 0.1031], ["Si", 0.5, 0.6667, 0.1031], ["Si", 0.5, 0.1667, 0.1031], ["Si", 0.6667, 0.5, 0.1031], ["Si", 0.8333, 0.8333, 0.1031], ["Si", 0.6667, 1.0, 0.1031], ["Si", 0.8333, 0.3333, 0.1031], ["Si", 0.0, 0.6667, 0.1031], ["Si", 0.0, 0.1667, 0.1031], ["C", 0.1667, 0.6667, 0.116], ["C", 0.3333, 0.0, 0.116], ["C", 0.1667, 0.1667, 0.116], ["C", 0.3333, 0.5, 0.116], ["C", 0.5, 0.8333, 0.116], ["C", 0.5, 0.3333, 0.116], ["C", 0.6667, 0.6667, 0.116], ["C", 0.8333, 0.0, 0.116], ["C", 0.6667, 0.1667, 0.116], ["C", 0.8333, 0.5, 0.116], ["C", 0.0, 0.8333, 0.116], ["C", 0.0, 0.3333, 0.116], ["Si", 0.1667, 0.6667, 0.1546], ["Si", 0.3333, 0.0, 0.1546], ["Si", 0.1667, 0.1667, 0.1546], ["Si", 0.3333, 0.5, 0.1546], ["Si", 0.5, 0.8333, 0.1546], ["Si", 0.5, 0.3333, 0.1546], ["Si", 0.6667, 0.6667, 0.1546], ["Si", 0.8333, 0.0, 0.1546], ["Si", 0.6667, 0.1667, 0.1546], ["Si", 0.8333, 0.5, 0.1546], ["Si", 0.0, 0.8333, 0.1546], ["Si", 0.0, 0.3333, 0.1546], ["C", 1.0, 0.5, 0.1674], ["C", 0.1667, 0.8333, 0.1674], ["C", 0.0, 0.0, 0.1674], ["C", 0.1667, 0.3333, 0.1674], ["C", 0.3333, 0.6667, 0.1674], ["C", 0.3333, 0.1667, 0.1674], ["C", 0.5, 0.5, 0.1674], ["C", 0.6667, 0.8333, 0.1674], ["C", 0.5, 1.0, 0.1674], ["C", 0.6667, 0.3333, 0.1674], ["C", 0.8333, 0.6667, 0.1674], ["C", 0.8333, 0.1667, 0.1674], ["Si", 1.0, 0.5, 0.2062], ["Si", 0.1667, 0.8333, 0.2062], ["Si", 0.0, 0.0, 0.2062], ["Si", 0.1667, 0.3333, 0.2062], ["Si", 0.3333, 0.6667, 0.2062], ["Si", 0.3333, 0.1667, 0.2062], ["Si", 0.5, 0.5, 0.2062], ["Si", 0.6667, 0.8333, 0.2062], ["Si", 0.5, 1.0, 0.2062], ["Si", 0.6667, 0.3333, 0.2062], ["Si", 0.8333, 0.6667, 0.2062], ["Si", 0.8333, 0.1667, 0.2062], ["C", 0.1667, 0.6667, 0.2191], ["C", 0.3333, 0.0, 0.2191], ["C", 0.1667, 0.1667, 0.2191], ["C", 0.3333, 0.5, 0.2191], ["C", 0.5, 0.8333, 0.2191], ["C", 0.5, 0.3333, 0.2191], ["C", 0.6667, 0.6667, 0.2191], ["C", 0.8333, 0.0, 0.2191], ["C", 0.6667, 0.1667, 0.2191], ["C", 0.8333, 0.5, 0.2191], ["C", 0.0, 0.8333, 0.2191], ["C", 0.0, 0.3333, 0.2191], ["H", 0.1667, 0.6667, 0.241], ["H", 0.3333, 0.0, 0.241], ["H", 0.1667, 0.1667, 0.241], ["H", 0.3333, 0.5, 0.241], ["H", 0.5, 0.8333, 0.241], ["H", 0.5, 0.3333, 0.241], ["H", 0.6667, 0.6667, 0.241], ["H", 0.8333, 0.0, 0.241], ["H", 0.6667, 0.1667, 0.241], ["H", 0.8333, 0.5, 0.241], ["H", 0.0, 0.8333, 0.241], ["H", 0.0, 0.3333, 0.241], ["O", 0.1854, 0.8393, 0.5939], ["O", 0.1535, 0.8594, 0.967], ["O", 0.3376, 0.6634, 0.595], ["Ba", 0.1431, 0.1485, 0.8003], ["Ti", 0.6316, 0.1493, 0.9363], ["O", 0.3495, 0.087, 0.7985], ["O", 0.1972, 0.9741, 0.6418], ["O", 0.9148, 0.4996, 0.7728], ["O", 0.9859, 0.5144, 0.9656], ["O", 0.6847, 0.3342, 0.5924], ["O", 0.1119, 0.3882, 0.7948], ["O", 0.6471, 0.304, 0.9643], ["O", 0.1048, 0.9611, 0.7279], ["Ba", 0.9883, 0.0041, 0.8756], ["Ti", 0.2923, 0.6231, 0.6307], ["O", 0.1892, 0.3247, 0.9674], ["O", 0.8306, 0.3479, 0.6449], ["O", 0.7794, 0.9086, 0.6462], ["Ti", 0.5985, 0.052, 0.7348], ["Ba", 0.646, 0.6357, 0.63], ["O", 0.6074, 0.1977, 0.76], ["Ti", 0.8457, 0.0087, 0.616], ["Ti", 0.9623, 0.3352, 0.6182], ["O", 0.3016, 0.7882, 0.6428], ["O", 0.4403, 0.9852, 0.7126], ["Ba", 0.7329, 0.5086, 0.9272], ["O", 0.6532, 0.9917, 0.9229], ["O", 0.4951, 0.0894, 0.6417], ["Ba", 0.8006, 0.2107, 0.8013], ["Ti", 0.7065, 0.3843, 0.6671], ["Ti", 0.9884, 0.8622, 0.9449], ["Ba", 0.3349, 0.1729, 0.7144], ["Ba", 0.3015, 0.8457, 0.9288], ["Ba", 0.85, 0.603, 0.8216], ["O", 0.0495, 0.5129, 0.8875], ["O", 0.6247, 0.897, 0.8165], ["O", 0.96, 0.1289, 0.9174], ["O", 0.8292, 0.8402, 0.9241], ["O", 0.4366, 0.3429, 0.7632], ["O", 0.8863, 0.8646, 0.8279], ["O", 0.8053, 0.5712, 0.6745], ["Ti", 0.4996, 0.2462, 0.7846], ["O", 0.6852, 0.8522, 0.9672], ["O", 0.1173, 0.4821, 0.6416], ["Ba", 0.7144, 0.4842, 0.7379], ["O", 0.99, 0.4884, 0.594], ["O", 0.7143, 0.7181, 0.7772], ["O", 0.2039, 0.2224, 0.85], ["Ba", 0.9839, 0.3062, 0.6881], ["O", 0.8335, 0.1685, 0.5942], ["Ba", 0.4406, 0.603, 0.7595], ["Ti", 0.7645, 0.8691, 0.8022], ["O", 0.4746, 0.4734, 0.5949], ["O", 0.6175, 0.3473, 0.8121], ["O", 0.666, 0.2985, 0.6994], ["Ti", 0.3573, 0.5115, 0.6903], ["O", 0.9984, 0.0096, 0.967], ["Ti", 0.5387, 0.2273, 0.6152], ["O", 0.8813, 0.0322, 0.7821], ["O", 0.3615, 0.1639, 0.5959], ["Ti", 0.3166, 0.9465, 0.6224], ["O", 0.8384, 0.6674, 0.5949], ["O", 0.8575, 0.6922, 0.9663], ["O", 0.7824, 0.2956, 0.9135], ["O", 0.9931, 0.0038, 0.5963], ["O", 0.4847, 0.128, 0.9163], ["O", 0.3304, 0.6696, 0.9641], ["Ba", 0.9951, 0.6777, 0.6333], ["O", 0.1364, 0.3411, 0.5955], ["O", 0.2378, 0.5584, 0.7065], ["O", 0.5154, 0.4959, 0.9658], ["Ba", 0.4687, 0.2866, 0.8658], ["O", 0.5622, 0.9041, 0.7558], ["Ti", 0.0932, 0.5452, 0.7859], ["Ba", 0.1871, 0.7729, 0.7221], ["O", 0.8909, 0.291, 0.8503], ["O", 0.4176, 0.612, 0.6552], ["Ba", 0.5713, 0.9413, 0.6699], ["Ba", 0.1748, 0.4485, 0.8492], ["Ti", 0.865, 0.3836, 0.879], ["O", 0.1101, 0.9163, 0.9164], ["O", 0.826, 0.1579, 0.9651], ["Ba", 0.3359, 0.2403, 0.9407], ["O", 0.6867, 0.8608, 0.5949], ["O", 0.4694, 0.433, 0.9056], ["O", 0.4975, 0.0116, 0.9656], ["O", 0.2427, 0.6793, 0.7654], ["Ba", 0.2318, 0.2381, 0.6327], ["Ba", 0.0579, 0.3912, 0.934], ["Ba", 0.5221, 0.6727, 0.9307], ["O", 0.553, 0.3553, 0.6429], ["Ba", 0.8544, 0.9151, 0.735], ["O", 0.4956, 0.0214, 0.5944], ["Ba", 0.3861, 0.8716, 0.8023], ["Ti", 0.8171, 0.0091, 0.9393], ["O", 0.7529, 0.0778, 0.7132], ["O", 0.2423, 0.3189, 0.6846], ["O", 0.5097, 0.5508, 0.7117], ["O", 0.9626, 0.1858, 0.6384], ["O", 0.1226, 0.6403, 0.8178], ["O", 0.7652, 0.4727, 0.87]]}, "structure_after_r2scan": {"lattice_angstrom": [[9.228, 5.328, 0.0], [-9.228, 5.328, 0.0], [0.0, 0.0, 48.847]], "sites_fractional": [["Si", 0.9972, 0.498, 0.5605], ["Si", 0.1692, 0.8329, 0.561], ["Si", 0.0011, 0.9994, 0.5617], ["Si", 0.1621, 0.3363, 0.5623], ["Si", 0.3336, 0.6646, 0.5614], ["Si", 0.3392, 0.1671, 0.5608], ["Si", 0.494, 0.4946, 0.5623], ["Si", 0.6682, 0.835, 0.5614], ["Si", 0.4996, 0.0024, 0.5614], ["Si", 0.671, 0.3356, 0.5588], ["Si", 0.8335, 0.6663, 0.5622], ["Si", 0.8318, 0.1653, 0.5596], ["C", 0.1666, 0.665, 0.5487], ["C", 0.3332, 0.9996, 0.5478], ["C", 0.1694, 0.169, 0.5504], ["C", 0.3305, 0.4985, 0.5484], ["C", 0.5, 0.8343, 0.5493], ["C", 0.5017, 0.3332, 0.5478], ["C", 0.6645, 0.6653, 0.5495], ["C", 0.8353, 0.0, 0.548], ["C", 0.6664, 0.1655, 0.5475], ["C", 0.835, 0.5026, 0.5475], ["C", 0.0016, 0.8338, 0.549], ["C", 0.9975, 0.3322, 0.5475], ["Si", 0.1665, 0.6661, 0.5097], ["Si", 0.3333, 0.9999, 0.5094], ["Si", 0.1673, 0.1672, 0.5102], ["Si", 0.3326, 0.4996, 0.5098], ["Si", 0.4998, 0.8333, 0.51], ["Si", 0.5001, 0.3335, 0.5094], ["Si", 0.666, 0.6661, 0.5103], ["Si", 0.8338, 0.9997, 0.5094], ["Si", 0.6664, 0.166, 0.5091], ["Si", 0.8337, 0.5008, 0.5092], ["Si", 0.0001, 0.8334, 0.51], ["Si", 0.9997, 0.3333, 0.5093], ["C", 0.1667, 0.5, 0.4967], ["C", 0.3333, 0.8333, 0.4967], ["C", 0.1667, 1.0, 0.4967], ["C", 0.3333, 0.3333, 0.4967], ["C", 0.5, 0.6667, 0.4967], ["C", 0.5, 0.1667, 0.4967], ["C", 0.6667, 0.5, 0.4967], ["C", 0.8333, 0.8333, 0.4967], ["C", 0.6667, 1.0, 0.4967], ["C", 0.8333, 0.3333, 0.4967], ["C", 0.0, 0.6667, 0.4967], ["C", 0.0, 0.1667, 0.4967], ["Si", 0.1667, 0.5, 0.4579], ["Si", 0.3333, 0.8333, 0.4579], ["Si", 0.1667, 1.0, 0.4579], ["Si", 0.3333, 0.3333, 0.4579], ["Si", 0.5, 0.6667, 0.4579], ["Si", 0.5, 0.1667, 0.4579], ["Si", 0.6667, 0.5, 0.4579], ["Si", 0.8333, 0.8333, 0.4579], ["Si", 0.6667, 1.0, 0.4579], ["Si", 0.8333, 0.3333, 0.4579], ["Si", 0.0, 0.6667, 0.4579], ["Si", 0.0, 0.1667, 0.4579], ["C", 0.1667, 0.6667, 0.445], ["C", 0.3333, 0.0, 0.445], ["C", 0.1667, 0.1667, 0.445], ["C", 0.3333, 0.5, 0.445], ["C", 0.5, 0.8333, 0.445], ["C", 0.5, 0.3333, 0.445], ["C", 0.6667, 0.6667, 0.445], ["C", 0.8333, 0.0, 0.445], ["C", 0.6667, 0.1667, 0.445], ["C", 0.8333, 0.5, 0.445], ["C", 0.0, 0.8333, 0.445], ["C", 0.0, 0.3333, 0.445], ["Si", 0.1667, 0.6667, 0.4064], ["Si", 0.3333, 0.0, 0.4064], ["Si", 0.1667, 0.1667, 0.4064], ["Si", 0.3333, 0.5, 0.4064], ["Si", 0.5, 0.8333, 0.4064], ["Si", 0.5, 0.3333, 0.4064], ["Si", 0.6667, 0.6667, 0.4064], ["Si", 0.8333, 0.0, 0.4064], ["Si", 0.6667, 0.1667, 0.4064], ["Si", 0.8333, 0.5, 0.4064], ["Si", 0.0, 0.8333, 0.4064], ["Si", 0.0, 0.3333, 0.4064], ["C", 1.0, 0.5, 0.3936], ["C", 0.1667, 0.8333, 0.3936], ["C", 0.0, 0.0, 0.3936], ["C", 0.1667, 0.3333, 0.3936], ["C", 0.3333, 0.6667, 0.3936], ["C", 0.3333, 0.1667, 0.3936], ["C", 0.5, 0.5, 0.3936], ["C", 0.6667, 0.8333, 0.3936], ["C", 0.5, 1.0, 0.3936], ["C", 0.6667, 0.3333, 0.3936], ["C", 0.8333, 0.6667, 0.3936], ["C", 0.8333, 0.1667, 0.3936], ["Si", 1.0, 0.5, 0.3548], ["Si", 0.1667, 0.8333, 0.3548], ["Si", 0.0, 0.0, 0.3548], ["Si", 0.1667, 0.3333, 0.3548], ["Si", 0.3333, 0.6667, 0.3548], ["Si", 0.3333, 0.1667, 0.3548], ["Si", 0.5, 0.5, 0.3548], ["Si", 0.6667, 0.8333, 0.3548], ["Si", 0.5, 1.0, 0.3548], ["Si", 0.6667, 0.3333, 0.3548], ["Si", 0.8333, 0.6667, 0.3548], ["Si", 0.8333, 0.1667, 0.3548], ["C", 0.1667, 0.6667, 0.3419], ["C", 0.3333, 0.0, 0.3419], ["C", 0.1667, 0.1667, 0.3419], ["C", 0.3333, 0.5, 0.3419], ["C", 0.5, 0.8333, 0.3419], ["C", 0.5, 0.3333, 0.3419], ["C", 0.6667, 0.6667, 0.3419], ["C", 0.8333, 0.0, 0.3419], ["C", 0.6667, 0.1667, 0.3419], ["C", 0.8333, 0.5, 0.3419], ["C", 0.0, 0.8333, 0.3419], ["C", 0.0, 0.3333, 0.3419], ["H", 0.1667, 0.6667, 0.32], ["H", 0.3333, 0.0, 0.32], ["H", 0.1667, 0.1667, 0.32], ["H", 0.3333, 0.5, 0.32], ["H", 0.5, 0.8333, 0.32], ["H", 0.5, 0.3333, 0.32], ["H", 0.6667, 0.6667, 0.32], ["H", 0.8333, 0.0, 0.32], ["H", 0.6667, 0.1667, 0.32], ["H", 0.8333, 0.5, 0.32], ["H", 0.0, 0.8333, 0.32], ["H", 0.0, 0.3333, 0.32], ["Si", 0.9971, 0.5032, 0.9978], ["Si", 0.1615, 0.8341, 0.0002], ["Si", 0.9964, 0.9985, 0.0011], ["Si", 0.1726, 0.3354, 0.9995], ["Si", 0.3319, 0.6662, 0.9977], ["Si", 0.3325, 0.1645, 0.0088], ["Si", 0.5023, 0.5018, 0.9989], ["Si", 0.6681, 0.8349, 0.0], ["Si", 0.502, 0.9994, 0.9993], ["Si", 0.6645, 0.3259, 0.9978], ["Si", 0.8334, 0.6666, 1.0], ["Si", 0.8334, 0.1653, 0.9989], ["C", 0.1658, 0.6684, 0.0117], ["C", 0.3335, 0.9976, 0.013], ["C", 0.1648, 0.1644, 0.0136], ["C", 0.336, 0.5022, 0.0124], ["C", 0.4988, 0.8325, 0.0121], ["C", 0.5009, 0.3325, 0.0123], ["C", 0.6673, 0.6669, 0.0126], ["C", 0.8339, 0.0018, 0.0133], ["C", 0.6675, 0.1652, 0.0124], ["C", 0.828, 0.4964, 0.0118], ["C", 0.9976, 0.8335, 0.0137], ["C", 0.0015, 0.3346, 0.0111], ["Si", 0.1662, 0.6664, 0.0507], ["Si", 0.3334, 0.9984, 0.0524], ["Si", 0.1653, 0.1661, 0.0526], ["Si", 0.334, 0.5016, 0.0509], ["Si", 0.4998, 0.8329, 0.0509], ["Si", 0.5013, 0.3342, 0.052], ["Si", 0.6665, 0.6668, 0.0511], ["Si", 0.8331, 0.0001, 0.0516], ["Si", 0.6677, 0.1666, 0.051], ["Si", 0.8321, 0.4987, 0.0507], ["Si", 0.9986, 0.8325, 0.0518], ["Si", 0.0002, 0.3342, 0.0504], ["C", 0.1667, 0.5, 0.0643], ["C", 0.3333, 0.8333, 0.0643], ["C", 0.1667, 1.0, 0.0643], ["C", 0.3333, 0.3333, 0.0643], ["C", 0.5, 0.6667, 0.0643], ["C", 0.5, 0.1667, 0.0643], ["C", 0.6667, 0.5, 0.0643], ["C", 0.8333, 0.8333, 0.0643], ["C", 0.6667, 1.0, 0.0643], ["C", 0.8333, 0.3333, 0.0643], ["C", 0.0, 0.6667, 0.0643], ["C", 0.0, 0.1667, 0.0643], ["Si", 0.1667, 0.5, 0.1031], ["Si", 0.3333, 0.8333, 0.1031], ["Si", 0.1667, 1.0, 0.1031], ["Si", 0.3333, 0.3333, 0.1031], ["Si", 0.5, 0.6667, 0.1031], ["Si", 0.5, 0.1667, 0.1031], ["Si", 0.6667, 0.5, 0.1031], ["Si", 0.8333, 0.8333, 0.1031], ["Si", 0.6667, 1.0, 0.1031], ["Si", 0.8333, 0.3333, 0.1031], ["Si", 0.0, 0.6667, 0.1031], ["Si", 0.0, 0.1667, 0.1031], ["C", 0.1667, 0.6667, 0.116], ["C", 0.3333, 0.0, 0.116], ["C", 0.1667, 0.1667, 0.116], ["C", 0.3333, 0.5, 0.116], ["C", 0.5, 0.8333, 0.116], ["C", 0.5, 0.3333, 0.116], ["C", 0.6667, 0.6667, 0.116], ["C", 0.8333, 0.0, 0.116], ["C", 0.6667, 0.1667, 0.116], ["C", 0.8333, 0.5, 0.116], ["C", 0.0, 0.8333, 0.116], ["C", 0.0, 0.3333, 0.116], ["Si", 0.1667, 0.6667, 0.1546], ["Si", 0.3333, 0.0, 0.1546], ["Si", 0.1667, 0.1667, 0.1546], ["Si", 0.3333, 0.5, 0.1546], ["Si", 0.5, 0.8333, 0.1546], ["Si", 0.5, 0.3333, 0.1546], ["Si", 0.6667, 0.6667, 0.1546], ["Si", 0.8333, 0.0, 0.1546], ["Si", 0.6667, 0.1667, 0.1546], ["Si", 0.8333, 0.5, 0.1546], ["Si", 0.0, 0.8333, 0.1546], ["Si", 0.0, 0.3333, 0.1546], ["C", 1.0, 0.5, 0.1674], ["C", 0.1667, 0.8333, 0.1674], ["C", 0.0, 0.0, 0.1674], ["C", 0.1667, 0.3333, 0.1674], ["C", 0.3333, 0.6667, 0.1674], ["C", 0.3333, 0.1667, 0.1674], ["C", 0.5, 0.5, 0.1674], ["C", 0.6667, 0.8333, 0.1674], ["C", 0.5, 1.0, 0.1674], ["C", 0.6667, 0.3333, 0.1674], ["C", 0.8333, 0.6667, 0.1674], ["C", 0.8333, 0.1667, 0.1674], ["Si", 1.0, 0.5, 0.2062], ["Si", 0.1667, 0.8333, 0.2062], ["Si", 0.0, 0.0, 0.2062], ["Si", 0.1667, 0.3333, 0.2062], ["Si", 0.3333, 0.6667, 0.2062], ["Si", 0.3333, 0.1667, 0.2062], ["Si", 0.5, 0.5, 0.2062], ["Si", 0.6667, 0.8333, 0.2062], ["Si", 0.5, 1.0, 0.2062], ["Si", 0.6667, 0.3333, 0.2062], ["Si", 0.8333, 0.6667, 0.2062], ["Si", 0.8333, 0.1667, 0.2062], ["C", 0.1667, 0.6667, 0.2191], ["C", 0.3333, 0.0, 0.2191], ["C", 0.1667, 0.1667, 0.2191], ["C", 0.3333, 0.5, 0.2191], ["C", 0.5, 0.8333, 0.2191], ["C", 0.5, 0.3333, 0.2191], ["C", 0.6667, 0.6667, 0.2191], ["C", 0.8333, 0.0, 0.2191], ["C", 0.6667, 0.1667, 0.2191], ["C", 0.8333, 0.5, 0.2191], ["C", 0.0, 0.8333, 0.2191], ["C", 0.0, 0.3333, 0.2191], ["H", 0.1667, 0.6667, 0.241], ["H", 0.3333, 0.0, 0.241], ["H", 0.1667, 0.1667, 0.241], ["H", 0.3333, 0.5, 0.241], ["H", 0.5, 0.8333, 0.241], ["H", 0.5, 0.3333, 0.241], ["H", 0.6667, 0.6667, 0.241], ["H", 0.8333, 0.0, 0.241], ["H", 0.6667, 0.1667, 0.241], ["H", 0.8333, 0.5, 0.241], ["H", 0.0, 0.8333, 0.241], ["H", 0.0, 0.3333, 0.241], ["O", 0.1861, 0.8343, 0.5945], ["O", 0.1537, 0.8599, 0.9673], ["O", 0.3361, 0.6596, 0.5953], ["Ba", 0.1459, 0.0879, 0.8014], ["Ti", 0.6288, 0.1383, 0.9369], ["O", 0.3589, 0.0333, 0.7993], ["O", 0.194, 0.9553, 0.6433], ["O", 0.9254, 0.4505, 0.7726], ["O", 0.9872, 0.5123, 0.9653], ["O", 0.6811, 0.3326, 0.5924], ["O", 0.113, 0.3322, 0.7962], ["O", 0.6449, 0.2997, 0.9643], ["O", 0.114, 0.9141, 0.7264], ["Ba", 0.9759, 0.9672, 0.8764], ["Ti", 0.2887, 0.6044, 0.6306], ["O", 0.1908, 0.3205, 0.9675], ["O", 0.8229, 0.3262, 0.6438], ["O", 0.7848, 0.8975, 0.6459], ["Ti", 0.6032, 0.9938, 0.7361], ["Ba", 0.6438, 0.624, 0.6292], ["O", 0.6183, 0.1381, 0.7618], ["Ti", 0.8454, 0.9994, 0.6156], ["Ti", 0.9629, 0.3277, 0.6173], ["O", 0.308, 0.7731, 0.6442], ["O", 0.4473, 0.9379, 0.7138], ["Ba", 0.7385, 0.5002, 0.9263], ["O", 0.651, 0.9832, 0.9231], ["O", 0.4843, 0.0785, 0.6427], ["Ba", 0.8102, 0.1615, 0.802], ["Ti", 0.7067, 0.3634, 0.667], ["Ti", 0.9836, 0.8489, 0.9457], ["Ba", 0.3392, 0.1275, 0.7091], ["Ba", 0.2985, 0.8348, 0.93], ["Ba", 0.8584, 0.56, 0.82], ["O", 0.0476, 0.4831, 0.8862], ["O", 0.6458, 0.8576, 0.8158], ["O", 0.9606, 0.1174, 0.9169], ["O", 0.8232, 0.8307, 0.9244], ["O", 0.4469, 0.2856, 0.7611], ["O", 0.9085, 0.8306, 0.8247], ["O", 0.8164, 0.5439, 0.6787], ["Ti", 0.5064, 0.1915, 0.7841], ["O", 0.6827, 0.8462, 0.9673], ["O", 0.1099, 0.4731, 0.6422], ["Ba", 0.7217, 0.4331, 0.7382], ["O", 0.9864, 0.4825, 0.5942], ["O", 0.726, 0.6658, 0.7763], ["O", 0.2016, 0.173, 0.8511], ["Ba", 0.9776, 0.2735, 0.6878], ["O", 0.8327, 0.1623, 0.594], ["Ba", 0.4466, 0.5446, 0.7589], ["Ti", 0.779, 0.8245, 0.7995], ["O", 0.4719, 0.4722, 0.5947], ["O", 0.6234, 0.3026, 0.8106], ["O", 0.6612, 0.255, 0.6972], ["Ti", 0.3492, 0.4685, 0.6893], ["O", 0.9948, 0.0025, 0.9667], ["Ti", 0.536, 0.2163, 0.6144], ["O", 0.8911, 0.9845, 0.7789], ["O", 0.3642, 0.1654, 0.5952], ["Ti", 0.316, 0.9299, 0.624], ["O", 0.8392, 0.6646, 0.5951], ["O", 0.853, 0.6828, 0.9664], ["O", 0.7817, 0.2834, 0.9142], ["O", 0.9957, 0.0015, 0.596], ["O", 0.4818, 0.117, 0.9163], ["O", 0.331, 0.6653, 0.9644], ["Ba", 0.9931, 0.668, 0.6335], ["O", 0.137, 0.34, 0.5956], ["O", 0.2282, 0.5089, 0.7068], ["O", 0.5153, 0.4926, 0.9661], ["Ba", 0.4712, 0.2577, 0.8668], ["O", 0.5666, 0.8399, 0.7553], ["Ti", 0.1017, 0.4923, 0.7863], ["Ba", 0.1932, 0.7257, 0.7231], ["O", 0.8837, 0.2488, 0.8517], ["O", 0.4035, 0.5704, 0.6543], ["Ba", 0.5843, 0.9458, 0.6686], ["Ba", 0.1673, 0.3955, 0.8505], ["Ti", 0.8624, 0.3537, 0.8789], ["O", 0.0894, 0.8755, 0.9156], ["O", 0.8243, 0.1522, 0.965], ["Ba", 0.3431, 0.2405, 0.9415], ["O", 0.6847, 0.8546, 0.595], ["O", 0.4708, 0.4194, 0.9047], ["O", 0.495, 0.0067, 0.9661], ["O", 0.2533, 0.6231, 0.766], ["Ba", 0.2255, 0.221, 0.6311], ["Ba", 0.0563, 0.3816, 0.9347], ["Ba", 0.5224, 0.665, 0.9311], ["O", 0.5581, 0.3468, 0.6432], ["Ba", 0.8626, 0.8653, 0.7314], ["O", 0.4975, 0.021, 0.5949], ["Ba", 0.3989, 0.8197, 0.8021], ["Ti", 0.8175, 0.0013, 0.9393], ["O", 0.7579, 0.0343, 0.7138], ["O", 0.2323, 0.2767, 0.6836], ["O", 0.4985, 0.4962, 0.7106], ["O", 0.962, 0.1757, 0.6379], ["O", 0.1322, 0.5903, 0.8179], ["O", 0.7657, 0.4445, 0.8687]]}, "definitions": "The barrier for holes is the channel's valence edge less the insulator's, and that for electrons is the insulator's conduction edge less the channel's. By our own rule, the glass's valence edge passes over one filled level for every 20 anions, which in oxides usually puts it 0.2 to 0.7 eV under the highest, and with nitrogen can put it further. Its conduction edge passes over up to as many empty levels that are spread over fewer than ten atoms.", "run_times": ["r²SCAN and HSE06 on the channel's crystal (8 atoms): 8 s on 16 vCPUs (Intel Xeon).", "melt, quench and vibrations of the glass with PET-MAD, 6 runs (96 atoms): 1,860 to 1,978 s each on 4 vCPUs (AMD EPYC).", "r²SCAN relaxation of the glass in the DFT code, 6 runs (96 atoms): 281 to 970 s each on 16 vCPUs (AMD EPYC, Intel Xeon).", "levels of the glass in the DFT code, once with HSE06 and twice with dielectric-dependent PBE0, 6 runs (96 atoms): 340 to 769 s each on 16 vCPUs (AMD EPYC, Intel Xeon).", "melt and quench of the insulator on the channel with PET-MAD, 10 runs (269 atoms): 822 to 2,001 s each on 16 vCPUs (AMD EPYC, Intel Xeon).", "r²SCAN relaxation of the stack in the DFT code, 10 runs (365 atoms): 262 to 728 s each on 16 vCPUs (AMD EPYC, Intel Xeon)."]}